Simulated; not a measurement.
{"formula": "Rb2YPuTe4", "space_group": "P2/m", "property": "relaxed structure and formation energy", "method": {"name": "r²SCAN+rVV10", "program": "dft", "known_error": "On compounds of Pa to Cm in our tests, with or without rVV10, it missed over 50 measured formation enthalpies by 0.07 to 0.08 eV per atom and 147 volumes by 2.2% on average."}, "notes": ["A learned potential took the relaxation's first steps, and DFT finished it. No distortion of lower symmetry was looked for, except any that an order of spins or orbitals brings, so the crystal may be unstable against one.", "The values with spin–orbit coupling rest on a further run, with no atom moved and the spins started along c. All the others leave it out. With Pa to Cm we haven't tested the coupling's effect on the formation energy against measurement, and it can differ much between functionals and between programs.", "The hull is built from a list of measured and predicted phases of these elements, in the same method. Most of those were relaxed by a learned potential and then loosely by DFT, which in a few left the potential's cell as it was.", "In our tests the cohesive energies of 22 transition metals missed by 0.4 eV per atom on average, and a compound carries its elements' errors in proportion.", "In our tests the cohesive energies of Th to Cm missed by up to 1 eV per atom.", "The density takes Pu's mass number as 244.", "A label such as Rb1 counts that element's sites, in the structure's order.", "The formation energy is relative to bcc Rb, hcp Y (ferromagnetic in r²SCAN+rVV10, unlike the real metal; the moments lower that metal by about 40 meV per Y atom), distorted δ-Pu (not its usual form, antiferromagnetic in r²SCAN+rVV10, unlike the real metal) and trigonal Te.", "Our list of phases has no other structure of this formula, so none was compared.", "A partly filled 5f shell has several states in r²SCAN, and a calculation can end in one that is up to 0.1 eV per atom above the lowest, with another gap and another ranking of the magnetic orders.", "The moments on plutonium are the spins alone, without the orbital moment, which opposes the spin and is usually as large or larger. The real moments on plutonium, and their order, may be quite different, or they may vanish. With five 5f electrons plutonium's real moment is about 1 μB at most, and with six it is zero, so a larger spin here doesn't mean a larger real moment.", "Plutonium has no stable isotope, so this crystal is radioactive.", "Its gap is called direct or indirect in the zone of the magnetic cell, which is twice as large as the crystal's primitive cell and folds its bands.", "With moments on an open 5f shell, the gap in r²SCAN+rVV10 was typically one to two thirds of HSE06's in our tests, both without spin–orbit coupling, which may narrow them.", "r²SCAN+rVV10 can choose the wrong magnetic order, or give one to a crystal that really has none."], "values": {"formation_energy_eV_per_atom": -1.557, "energy_above_hull_meV_per_atom": 0, "cohesive_energy_eV_per_atom": 4.02, "band_gap_eV": 0.81, "gap_is_direct": false, "least_direct_gap_eV": 0.91, "density_g_per_cm3": 5.59, "volume_Å3_per_atom": 37.69, "magnetic_order": "antiferromagnetic", "kind_of_order_is_decided_in_this_method": true, "net_moment_μB_per_formula_unit": 0.0, "formation_energy_with_spin_orbit_eV_per_atom": -1.539, "band_gap_with_spin_orbit_eV": 0.78, "dimensions_of_bonding": 3, "is_polar": false, "nearest_neighbours_Å": {"Y–Te": 3.1, "Pu–Te": 3.15, "Rb–Te": 3.6}, "neighbours": {"Rb1": "6 Te (2 at 3.60 and 4 at 3.61 Å) [RbTe₆ octahedron, angles 77 to 103°]", "Rb2": "6 Te at 3.64 Å [RbTe₆ octahedron, angles 78 to 102°]", "Y": "6 Te (2 at 3.10 and 4 at 3.12 Å) [YTe₆ octahedron, angles 86 to 94°]", "Pu": "6 Te at 3.15 Å [PuTe₆ octahedron, angles 86 to 94°]", "Te1": "2 Y at 3.12 Å, 1 Pu at 3.15 Å and 3 Rb (1 at 3.60 and 2 at 3.64 Å)", "Te2": "1 Y at 3.10 Å, 2 Pu at 3.15 Å and 3 Rb (2 at 3.61 and 1 at 3.64 Å)"}, "lowest_mixture_of_other_formulas": [{"formula": "RbPuTe2", "space_group": "R-3m", "share_of_atoms": 0.5, "formation_energy_eV_per_atom": -1.453, "structure_is_by_analogy": true}, {"formula": "RbYTe2", "space_group": "R-3m", "share_of_atoms": 0.5, "formation_energy_eV_per_atom": -1.66, "structure_is_by_analogy": true}], "energy_above_that_mixture_meV_per_atom": 0}, "structure": {"cell": {"a": 7.855, "b": 4.571, "c": 8.804, "beta": 107.46}, "sites": [["Rb", "1a", 0, 0, 0], ["Rb", "1e", 0.5, 0.5, 0], ["Y", "1f", 0, 0.5, 0.5], ["Pu", "1g", 0.5, 0, 0.5], ["Te", "2m", 0.2299, 0, 0.7024], ["Te", "2n", 0.2611, 0.5, 0.2965]], "relaxed_in": "r²SCAN+rVV10", "before_relaxation": {"source": "a calculated one from the Alexandria database", "space_group": "P2/m", "cell": {"a": 7.934, "b": 4.572, "c": 8.92, "beta": 107.22}, "sites": [["Rb", "1a", 0, 0, 0], ["Rb", "1e", 0.5, 0.5, 0], ["Y", "1f", 0, 0.5, 0.5], ["Pu", "1g", 0.5, 0, 0.5], ["Te", "2m", 0.2291, 0, 0.6998], ["Te", "2n", 0.2639, 0.5, 0.3009]]}}, "notes_on_the_results": {"notes": ["Through its 6 Te, Y shares edges with 2 Y and 4 Pu. Through its 6 Te, Pu shares edges with 4 Y and 2 Pu. That count leaves out Rb."]}, "run_times": {"relaxation_and_ground_state": ["The learned potential PET-OMat, first guess at the structure, which DFT may not use (8 atoms): 10 s on 4 vCPUs (Intel Xeon).", "r²SCAN+rVV10 single point, 3 runs (8 atoms, spin-polarised): from 49 s (32 k-points) to 98 s (72 k-points, light settings) on 4 vCPUs, summing to 3.8 min.", "r²SCAN+rVV10 single point, 10 runs (spin-polarised): from 17 s (8 atoms, 80 k-points, light settings) to 70 s (8 atoms, 128 k-points) on 16 vCPUs, summing to 6.7 min.", "r²SCAN+rVV10 relaxation, 4 runs (spin-polarised): from 93 s (8 atoms, 128 k-points, 3 steps) to 3.1 min (16 atoms, 64 k-points, 2 steps) on 16 vCPUs (Intel Xeon), summing to 9.0 min.", "r²SCAN+rVV10 single point with band energies, 3 runs (16 atoms, spin-polarised): from 64 s (24 k-points, bands at 11 k-points) to 2.8 min (64 k-points, bands at 85 k-points) on 16 vCPUs (Intel Xeon), summing to 6.3 min.", "r²SCAN+rVV10+SOC single point with band energies (16 atoms, 24 k-points, bands at 11 k-points): 8.8 min on 16 vCPUs (Intel Xeon).", "Together these used 8.5 vCPU-hours."]}}